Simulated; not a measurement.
{"series": "cyclo[C(CHC)CCHCHCH]* → cyclo[CCCHCHCH]* + CHC*, on the clean faces of conductors", "what_changes": "the face", "about": "These values are gathered from the members' own records, and the series may have further members that aren't given here. A pair of members is compared in the methods that have both. The methods disagree on it if two put it in opposite orders, each by more than any stated margin, and it's otherwise too close to tell if one is within that margin. Signs are counted likewise. A percentage is null where the mean size is within the margin. Agreement between methods doesn't show that they're right.", "quantities": [{"quantity": "the reaction's energy, in eV", "methods_and_checks": ["Plane-wave PAW DFT. rev-vdW-DF2 made the structures and vibrations, from starts that learned potentials proposed, and r²SCAN+rVV10, optB88-vdW and RPBE are single points on those structures. optB88-vdW is close kin to rev-vdW-DF2, so their agreement shows little, and RPBE has no dispersion, so it binds large fragments too weakly. A star marks what is adsorbed. Each fragment is alone in its cell on a clean face, where a film that grows is crowded and rough. Energies are electronic, with no zero-point energy unless they say so. Against 9 binding energies of H, O and small molecules on Ru, Rh and Ir, derived from measurements, the mean absolute error was 0.33 eV (29% of the mean size) in rev-vdW-DF2, 0.49 (43%) in r²SCAN+rVV10, 0.33 (29%) in optB88-vdW and 0.29 (25%) in RPBE. In rev-vdW-DF2, all of them were too strong. RPBE's error is mostly that of NH₃ and two alkanes, which it binds too weakly or not at all. In rev-vdW-DF2, 7 differences between them of over 0.2 eV (0.61 on average) were 25% off, and 100% had the right sign. So rev-vdW-DF2 missed our pass mark (0.2 eV and 25%, with differences under 50% off and 85% right in sign). Trends between faces are barely tested. No measured case had a halogen, a precursor or a large ligand, or was on Mo or a compound."], "members": [{"member": "Ni₂Al₃(10-11)", "rev-vdW-DF2": 0.14, "r²SCAN+rVV10": 0.02, "optB88-vdW": 0.09, "RPBE": 0.16}, {"member": "RuAl(100)", "rev-vdW-DF2": 0.14, "r²SCAN+rVV10": 0.14, "optB88-vdW": 0.12, "RPBE": 0.11}], "agreement": {"margin": 0.05, "all methods but RPBE": {"on_each_member's_sign": {"agree": 1, "disagree": 0, "too_close_to_tell": 1}, "on_each_pair's_order": {"agree": 0, "disagree": 0, "too_close_to_tell": 1}}, "all methods": {"on_each_member's_sign": {"agree": 1, "disagree": 0, "too_close_to_tell": 1}, "on_each_pair's_order": {"agree": 0, "disagree": 0, "too_close_to_tell": 1}}, "r²SCAN+rVV10 against rev-vdW-DF2": {"on_each_member's_sign": {"agree": 1, "disagree": 0, "too_close_to_tell": 1}, "on_each_pair's_order": {"agree": 0, "disagree": 0, "too_close_to_tell": 1}, "mean_difference": -0.06, "mean_absolute_difference_as_percent_of_the_mean_size": 42.9, "mean_absolute_difference_in_changes_between_members_as_percent_of_their_mean_size": null}, "optB88-vdW against rev-vdW-DF2": {"on_each_member's_sign": {"agree": 2, "disagree": 0}, "on_each_pair's_order": {"agree": 0, "disagree": 0, "too_close_to_tell": 1}, "mean_difference": -0.035, "mean_absolute_difference_as_percent_of_the_mean_size": 25.0, "mean_absolute_difference_in_changes_between_members_as_percent_of_their_mean_size": null}, "RPBE against rev-vdW-DF2": {"on_each_member's_sign": {"agree": 2, "disagree": 0}, "on_each_pair's_order": {"agree": 0, "disagree": 0, "too_close_to_tell": 1}, "mean_difference": -0.005, "mean_absolute_difference_as_percent_of_the_mean_size": 17.9, "mean_absolute_difference_in_changes_between_members_as_percent_of_their_mean_size": null}}}, {"quantity": "the barrier, as the rise from the reactants to the highest of them, the top and the products, in eV", "methods_and_checks": ["Plane-wave PAW DFT. rev-vdW-DF2 made the structures and vibrations, from starts that learned potentials proposed, and r²SCAN+rVV10, optB88-vdW and RPBE are single points on those structures. optB88-vdW is close kin to rev-vdW-DF2, so their agreement shows little, and RPBE has no dispersion, so it binds large fragments too weakly. A star marks what is adsorbed. Each fragment is alone in its cell on a clean face, where a film that grows is crowded and rough. Energies are electronic, with no zero-point energy unless they say so. Against 15 barriers of small molecules on Ru, Rh, Ir and NiAl, derived from measurements (three are those of functionals that match molecular beams, one of them RPBE), the mean absolute error was 0.41 eV (46% of the mean size) in rev-vdW-DF2, 0.50 (55%) in r²SCAN+rVV10, 0.35 (39%) in optB88-vdW and 0.16 (18%) in RPBE. On average rev-vdW-DF2 put the 7 from the gas 0.56 eV (77%) too low, the 5 splittings on the surface 0.29 eV (31%) too low and the 3 recombinations 0.28 eV (22%) too high. In rev-vdW-DF2, 29 differences between them of over 0.2 eV (0.87 on average) were 58% off, and 86% had the right sign. So rev-vdW-DF2 missed our pass mark (0.2 eV and 25%, with differences under 50% off and 85% right in sign). RPBE met it. Trends between faces are barely tested. No measured case had a halogen, a precursor or a large ligand, or was on Mo or a silicide."], "members": [{"member": "Ni₂Al₃(10-11)", "rev-vdW-DF2": 1.63, "r²SCAN+rVV10": 1.61, "optB88-vdW": 1.65, "RPBE": 1.72}, {"member": "RuAl(100)", "rev-vdW-DF2": 1.32, "r²SCAN+rVV10": 1.21, "optB88-vdW": 1.36, "RPBE": 1.47}], "agreement": {"margin": 0.05, "all methods but RPBE": {"on_each_member's_sign": {"agree": 2, "disagree": 0}, "on_each_pair's_order": {"agree": 1, "disagree": 0}}, "all methods": {"on_each_member's_sign": {"agree": 2, "disagree": 0}, "on_each_pair's_order": {"agree": 1, "disagree": 0}}, "r²SCAN+rVV10 against rev-vdW-DF2": {"on_each_member's_sign": {"agree": 2, "disagree": 0}, "on_each_pair's_order": {"agree": 1, "disagree": 0}, "mean_difference": -0.065, "mean_absolute_difference_as_percent_of_the_mean_size": 4.4, "mean_absolute_difference_in_changes_between_members_as_percent_of_their_mean_size": 29.0}, "optB88-vdW against rev-vdW-DF2": {"on_each_member's_sign": {"agree": 2, "disagree": 0}, "on_each_pair's_order": {"agree": 1, "disagree": 0}, "mean_difference": 0.03, "mean_absolute_difference_as_percent_of_the_mean_size": 2.0, "mean_absolute_difference_in_changes_between_members_as_percent_of_their_mean_size": 6.5}, "RPBE against rev-vdW-DF2": {"on_each_member's_sign": {"agree": 2, "disagree": 0}, "on_each_pair's_order": {"agree": 1, "disagree": 0}, "mean_difference": 0.12, "mean_absolute_difference_as_percent_of_the_mean_size": 8.1, "mean_absolute_difference_in_changes_between_members_as_percent_of_their_mean_size": 19.4}}}]}